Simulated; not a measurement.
{"formula": "MgZnSnO4", "space_group": "Imma", "property": "Seebeck coefficient against doping and temperature", "of": {"carriers": "holes"}, "method": {"name": "Boltzmann equation at a constant relaxation time, on r²SCAN's bands with spin–orbit coupling", "program": "The DFT code and BoltzTraP2 26.3.1", "known_error": "In our only tests with gaps over 1 eV in r²SCAN, on three oxides and TiCoSb, whose gaps reach 2.2 eV, it fell short of all 14 measured coefficients, typically by a third."}, "notes": ["BoltzTraP2 interpolated the bands from 199 k-points that symmetry leaves distinct, and misses further points near the edges by about 3 meV.", "Each mass is that of one parabolic band with as many holes and the same conductivity or Seebeck coefficient.", "The values without an axis are for grains of all orientations side by side.", "While one sign of carrier conducts, the coefficient depends on how the relaxation time changes with energy, and not on its length. The second set of values has scattering in proportion to the density of states, which in doped crystals missed measurements by more, nearly always falling short, and sometimes had the wrong sign.", "Doping only moves the Fermi level in the static crystal's bands, which is crude at 10²¹ per cm³. Phonon drag and polarons are left out, and whether the crystal can be so doped or so heated isn't calculated.", "The remaining notes are on the crystal's structure and ground state.", "The gap in r²SCAN is typically 20 to 30% too narrow, by our tests."], "caution": "Some of these results are doubtful; see the notes after them.", "structure": {"cell": {"a": 6.007, "b": 6.22, "c": 8.587}, "sites": [["Mg", "4c", 0.25, 0.25, 0.25], ["Zn", "4e", 0, 0.25, 0.6409], ["Sn", "4a", 0, 0, 0], ["O", "8h", 0, 0.0193, 0.2363], ["O", "8i", 0.2337, 0.25, 0.0043]], "relaxed_in": "r²SCAN", "starting_structure": "a calculated one from the Alexandria database"}, "values": {"net_doping_per_cm3": [1e+18, 1e+19, 1e+20, 1e+21], "seebeck_coefficient_microvolt_per_K": {"300 K": [713, 515, 319, 149], "600 K": [825, 627, 429, 240], "900 K": [881, 683, 485, 290]}, "seebeck_coefficient_with_scattering_by_density_of_states_microvolt_per_K": {"300 K": [646, 448, 252, 73], "600 K": [748, 549, 352, 164], "900 K": [815, 616, 419, 227]}, "seebeck_coefficient_by_axis_microvolt_per_K": {"a": {"300 K": [694, 496, 299, 121], "600 K": [795, 597, 399, 211], "900 K": [855, 657, 459, 265]}, "b": {"300 K": [840, 643, 447, 259], "600 K": [902, 704, 505, 304], "900 K": [930, 732, 533, 334]}, "c": {"300 K": [758, 560, 365, 191], "600 K": [857, 658, 460, 266], "900 K": [899, 701, 503, 306]}}, "conductivity_over_relaxation_time_1e18_per_ohm_m_s": {"300 K": [0.012, 0.12, 1.2, 10], "600 K": [0.0083, 0.083, 0.83, 7.7], "900 K": [0.0066, 0.066, 0.65, 6.3]}, "conductivity_over_relaxation_time_by_axis_1e18_per_ohm_m_s": {"a": {"300 K": [0.029, 0.29, 2.8, 21], "600 K": [0.016, 0.16, 1.6, 14], "900 K": [0.011, 0.11, 1.1, 10]}, "b": {"300 K": [0.0024, 0.024, 0.25, 3.3], "600 K": [0.0039, 0.04, 0.4, 4.2], "900 K": [0.0042, 0.042, 0.42, 4.2]}, "c": {"300 K": [0.0054, 0.054, 0.55, 5.6], "600 K": [0.0052, 0.052, 0.52, 5.2], "900 K": [0.0046, 0.046, 0.46, 4.5]}}, "fermi_level_below_the_valence_band_top_eV": {"300 K": [-0.15, -0.09, -0.03, 0.04], "600 K": [-0.38, -0.26, -0.14, -0.01], "900 K": [-0.62, -0.44, -0.26, -0.08]}, "conductivity_mass_in_electron_masses": {"300 K": [2.3, 2.3, 2.4, 2.8], "600 K": [3.4, 3.4, 3.4, 3.7], "900 K": [4.3, 4.3, 4.3, 4.5]}, "seebeck_mass_in_electron_masses": {"300 K": [5.5, 5.5, 5.5, 6.0], "600 K": [6.5, 6.5, 6.5, 6.7], "900 K": [6.7, 6.7, 6.7, 6.8]}, "highest_power_factor_over_relaxation_time_1e10_W_per_m_K2_s": {"300 K": 22, "600 K": 44, "900 K": 53}, "doping_at_that_power_factor_per_cm3": {"300 K": 1e+21, "600 K": 1e+21, "900 K": 1e+21}, "seebeck_coefficient_at_that_power_factor_microvolt_per_K": {"300 K": 149, "600 K": 240, "900 K": 290}, "gap_of_these_bands_eV": 2.81}, "ground_state": {"method": "r²SCAN", "program": "dft", "energy_above_hull_meV_per_atom": 0, "magnetic_order": "none"}, "notes_on_the_results": {"notes": ["The bands have a gap of 2.81 eV, against a gap of 2.81 eV without spin–orbit coupling.", "Within 0.3 eV of their top, the valence bands have maxima at Γ (one valley), at a point near k = (0.28, 0, 0) (2 valleys, 0.08 eV lower), at the zone-boundary point k = (0, 0.5, 0.5) (2 valleys, 0.14 eV lower), at Γ (one valley, shared by 2 bands, 0.28 eV lower) and further off at other points. Here k is in the reciprocal axes of the conventional cell. Valleys with a barrier of under 15 meV between them count as one.", "The highest power factor is sought among the dopings of 10¹⁷ to 10²¹ per cm³ that give the coefficient the carriers' own sign, and leave the Fermi level within 0.5 eV of the gap. At 300, 600 and 900 K it is still rising at one of those limits."]}, "run_times": {"this_property": ["r²SCAN+SOC single point with band energies, 3 runs (14 atoms, 4×4×4 k-mesh): from 13 s (bands at 31 k-points) to 40 s (bands at 150 k-points) on 16 vCPUs (Intel Xeon), summing to 71 s.", "BoltzTraP2, band interpolation and Boltzmann transport (14 atoms, 12 bands, 199 irreducible k-points): 7 s on 4 vCPUs (Intel Xeon).", "BoltzTraP2, band interpolation and search for valleys (14 atoms, 12 bands, 199 irreducible k-points): 3 s on 4 vCPUs (Intel Xeon).", "Together these used 20 vCPU-minutes."]}}